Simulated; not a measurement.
{"formula": "LaBC", "space_group": "P2_12_12_1", "property": "electric field gradients and quadrupole couplings", "method": {"name": "r²SCAN", "program": "dft", "known_error": "In our tests on 74 crystals, 83 quadrupole couplings of various elements lay typically 10% from the measured ones, and within 25% four times in five, though small ones can be far off."}, "notes": ["The gradients are for atoms at rest. Vzz is the tensor's principal value of largest size. A coupling is the size of eQVzz/h, for the isotope's tabulated quadrupole moment Q (Stone, IAEA, INDC(NDS)-0833, 2021). A site's number counts its element's sites in the structure's order."], "structure": {"cell": {"a": 8.688, "b": 8.731, "c": 12.401}, "sites": [["La", "4a", 0.0527, 0.0967, 0.1425], ["La", "4a", 0.0606, 0.6956, 0.6299], ["La", "4a", 0.1575, 0.9934, 0.4216], ["La", "4a", 0.1634, 0.5933, 0.9038], ["La", "4a", 0.2446, 0.2905, 0.6756], ["B", "4a", 0.0191, 0.8862, 0.9616], ["B", "4a", 0.0594, 0.3003, 0.3207], ["B", "4a", 0.0965, 0.9676, 0.7441], ["B", "4a", 0.1182, 0.3956, 0.2142], ["B", "4a", 0.1839, 0.311, 0.9945], ["C", "4a", 0.0225, 0.3072, 0.4372], ["C", "4a", 0.0563, 0.8898, 0.8455], ["C", "4a", 0.1381, 0.9994, 0.6326], ["C", "4a", 0.1462, 0.3919, 0.0955], ["C", "4a", 0.2485, 0.2972, 0.8863]], "relaxed_in": "r²SCAN", "starting_structure": "a calculated one from the Materials Project"}, "values": {"sites": {"La1": {"Vzz_1e21_V_per_m2": 14.3, "asymmetry": 0.76, "isotope": "139La", "quadrupole_coupling_size_MHz": 71.3, "highest_NQR_line_MHz": 14.3}, "La2": {"Vzz_1e21_V_per_m2": 19.2, "asymmetry": 0.07, "isotope": "139La", "quadrupole_coupling_size_MHz": 95.5, "highest_NQR_line_MHz": 20.4}, "La3": {"Vzz_1e21_V_per_m2": 3.05, "asymmetry": 0.77, "isotope": "139La", "quadrupole_coupling_size_MHz": 15.2, "highest_NQR_line_MHz": 3.05}, "La4": {"Vzz_1e21_V_per_m2": 16.5, "asymmetry": 0.19, "isotope": "139La", "quadrupole_coupling_size_MHz": 82.1, "highest_NQR_line_MHz": 17.5}, "La5": {"Vzz_1e21_V_per_m2": 8.14, "asymmetry": 0.44, "isotope": "139La", "quadrupole_coupling_size_MHz": 40.5, "highest_NQR_line_MHz": 8.51}, "B1": {"Vzz_1e21_V_per_m2": -2.04, "asymmetry": 0.3, "Vzz_axis": "towards a neighbouring C", "isotope": "11B", "quadrupole_coupling_size_MHz": 2.01, "highest_NQR_line_MHz": 1.02}, "B2": {"Vzz_1e21_V_per_m2": -1.65, "asymmetry": 0.21, "Vzz_axis": "towards a neighbouring C", "isotope": "11B", "quadrupole_coupling_size_MHz": 1.62, "highest_NQR_line_MHz": 0.816}, "B3": {"Vzz_1e21_V_per_m2": -2.59, "asymmetry": 0.18, "Vzz_axis": "towards a neighbouring C", "isotope": "11B", "quadrupole_coupling_size_MHz": 2.54, "highest_NQR_line_MHz": 1.28}, "B4": {"Vzz_1e21_V_per_m2": -1.79, "asymmetry": 0.38, "Vzz_axis": "towards a neighbouring C", "isotope": "11B", "quadrupole_coupling_size_MHz": 1.75, "highest_NQR_line_MHz": 0.898}, "B5": {"Vzz_1e21_V_per_m2": -2.43, "asymmetry": 0.19, "Vzz_axis": "towards a neighbouring C", "isotope": "11B", "quadrupole_coupling_size_MHz": 2.39, "highest_NQR_line_MHz": 1.2}, "C1": {"Vzz_1e21_V_per_m2": -2.29, "asymmetry": 0.31}, "C2": {"Vzz_1e21_V_per_m2": -1.58, "asymmetry": 0.37}, "C3": {"Vzz_1e21_V_per_m2": -2.11, "asymmetry": 0.2}, "C4": {"Vzz_1e21_V_per_m2": -1.97, "asymmetry": 0.43}, "C5": {"Vzz_1e21_V_per_m2": -2.32, "asymmetry": 0.29}}}, "ground_state": {"method": "r²SCAN", "program": "dft", "energy_above_hull_meV_per_atom": 0, "magnetic_order": "none"}, "notes_on_the_results": {"notes": ["By Löwdin's projections, B1's p orbital along the axis of Vzz holds 0.89 electrons, and the two across it 0.79 each on average; B3's p orbital along the axis of Vzz holds 0.91 electrons, and the two across it 0.76 each on average; B5's p orbital along the axis of Vzz holds 0.90 electrons, and the two across it 0.77 each on average. These counts move charge from anions to cations, so they compare only between sites with like neighbours, and to about 0.03 electron. In our tests an imbalance of under 0.2 electron followed the gradient poorly.", "At La1, La2, La3, La4, La5, C1, C2, C3, C4 and C5, a coarser mesh of k-points may change the gradient by up to a quarter, or by 0.04 × 10²¹ V/m² where it is small."]}, "run_times": {"this_property": ["r²SCAN single point with electric field gradients, 2 runs (60 atoms): 52 s (72 k-points) and 73 s (120 k-points) on 16 vCPUs (AMD EPYC).", "r²SCAN single point (60 atoms, 96 k-points): 2.1 min on 16 vCPUs (AMD EPYC).", "Together these used 68 vCPU-minutes."]}}